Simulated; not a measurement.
{"material": "amorphous SiO₂/largely crystalline HfO₂ with an oxide layer of 75% Tb and 25% Ti", "family": "dipole layers between amorphous silica and largely crystalline hafnia", "design": {"dopant": "Ti", "codopant": "Tb", "share": 75}, "added_cations_1e14_per_cm2": {"Tb": 5.44, "Ti": 1.81}, "method": "Learned potentials made this structure. NEP89 quenched the two films, and PET-MAD relaxed them, and then, with every mass set to 25 u, melted the middle of the stack at 5000 K, held it at 3200 K for 4.5 ps, cooled it to 1400 K in 9 ps and then to 100 K, and relaxed it. r²SCAN in our DFT code at 500 eV (PAW, Γ point, dipole correction) then relaxed it for up to 12 steps, towards 0.12 eV/Å. Atoms tagged 0 stayed where the potentials put them, and those tagged 2 moved as one body. The undoped stacks' and crystalline oxides' values were calculated beforehand in our DFT code, with the same PAW files. A threshold shift is the vacuum step of a blank, which is the same stack with a layer of HfO₂, less this stack's. The learned potential is poor for open 4f shells, so it melted Y in place of Tb, and only the DFT relaxation tells the two apart. There Tb is trivalent, with its 4f electrons held in the core, so their levels are left out of the gap.", "check_against_measurements": "This method missed its check: for six elements, differences between mean shifts were 0.32 V off, where 0.25 was allowed and predicting no change gives 0.44. That supports a large change's direction, and not its size. The other quantities are unchecked. No measured shift was compared for Tb. Measured with Ti alone, in other stacks: about +0.25 V for 1 nm of its oxide (Maeng et al., Applied Physics Letters 96, 082905, 2010).", "limits": "There is no silicon channel, gate metal or fixed charge, and the layer was put at the interface by hand. The potentials have no explicit long-range electrostatics. PET-MAD's energies favour large dipoles more than r²SCAN's do, so it probably exaggerates differences between layers. The slab's free faces can set its gap. The melt's height is fixed by an assumed volume for each oxide, which the added thickness mostly repeats.", "note": "This is one small glass. Its step scatters from glass to glass by 0.6 to 1.2 V, depending on the layer, so only the mean of many is a prediction. A state's shares are as our DFT code divides it among the atoms, and another division would give other shares.", "caution": "Some of these results are doubtful; see the notes after them.", "zero_of_the_shifts": "The blank only adds HfO₂ to HfO₂, which should shift nothing, yet its vacuum step lies 0.26 ± 0.05 V from that of the stack with no layer, for an unknown cause. So the zero of these shifts is unsure by about that much, and those from the blank were mostly more negative than the measured ones. This layer's mean shift is negative from the blank and positive from the stack with no layer, so the calculation doesn't show which way it moves a threshold.", "threshold_shift_of_all_cells_V": {"mean": -0.257, "standard_error": 0.068, "cells": 128, "mean_from_the_stack_with_no_layer": 0.008}, "r2SCAN": {"vacuum_step_hafnia_less_silica_eV": -1.637, "slab_gap_eV": 3.597, "highest_filled_state_shares": {"O": 0.94, "Si": 0.04, "Hf": 0.0, "Tb": 0.01, "Ti": 0.0}, "lowest_empty_state_shares": {"O": 0.22, "Si": 0.01, "Hf": 0.0, "Tb": 0.03, "Ti": 0.74}, "threshold_shift_V": 0.348, "largest_force_left_eV_per_angstrom": 0.114, "dopants": {"Tb": {"effective_coordination_number": 5.19, "oxygen_bond_angstrom": 2.272, "share_of_its_oxygens_on_Si": 0.46, "share_of_its_oxygens_on_Hf": 0.54}, "Ti": {"effective_coordination_number": 4.52, "oxygen_bond_angstrom": 1.884, "share_of_its_oxygens_on_Si": 0.4, "share_of_its_oxygens_on_Hf": 0.5}}, "Si_O_Si_bridges": 42, "oxygens_on_one_Si": 12, "O_O_bonds": 0}, "structure_from_the_learned_potentials": {"cell_angstrom": [10.5, 10.5, 29.0], "elements": "O O O Si O Si Si Si Si O O O Si O O Si O O Si O Si O O Si O Si O Si O Si O O O O O Si O O Si O Si O O O O O O Si O O O O O O O Si O Si Si Si Si O Si O O O O O Si O O O O Hf O Hf Hf O O O O O O O O O Hf Hf O O O Hf O Hf O O O O Hf O Hf O O O Hf O Hf Hf O O O O Hf Hf Hf O Hf Hf O Hf O O O Hf Hf Hf O O O Hf O Hf O O O O O O O O Hf O O O Tb Ti O O Tb O O O O Tb O O Tb Tb O O O O O Ti Tb", "tags": "101001111001011111000011000010001111110101010010000100011110101101010100221221221222211121211122222122112111212212211112111122121221112121111222111111111111111111111", "positions_angstrom": [[2.735, 5.406, 10.172], [8.64, 5.703, 7.476], [2.117, 9.739, 9.097], [5.654, 4.928, 6.666], [6.681, 10.021, 8.776], [5.364, 0.327, 8.532], [8.932, 2.878, 15.288], [3.96, 6.407, 10.626], [1.54, 4.794, 9.191], [6.353, 4.644, 8.113], [8.553, 8.902, 7.358], [1.051, 3.141, 12.077], [1.719, 0.686, 8.457], [9.297, 2.075, 11.043], [0.336, 0.134, 11.691], [9.374, 0.414, 10.987], [4.865, 0.681, 10.023], [10.131, 3.765, 14.708], [2.967, 1.622, 5.888], [2.766, 3.223, 5.577], [8.082, 9.222, 8.855], [2.188, 3.916, 7.946], [7.95, 8.101, 10.028], [10.124, 3.504, 11.259], [8.873, 7.211, 5.329], [7.969, 4.474, 8.323], [9.904, 9.843, 5.317], [2.728, 4.519, 6.531], [7.541, 2.938, 14.414], [0.227, 0.651, 5.858], [0.451, 7.987, 6.699], [4.494, 1.259, 5.395], [6.538, 4.27, 12.374], [9.19, 10.316, 9.475], [7.771, 4.369, 9.959], [3.338, 8.754, 8.746], [1.64, 1.57, 9.834], [3.912, 6.789, 12.215], [8.563, 2.838, 5.935], [3.545, 1.412, 12.033], [8.208, 5.837, 5.906], [5.266, 3.14, 10.471], [2.876, 1.287, 7.482], [6.025, 1.684, 12.467], [8.455, 3.114, 7.549], [5.592, 3.574, 5.801], [8.656, 3.38, 16.834], [9.53, 8.482, 6.145], [0.432, 0.506, 7.474], [6.58, 5.996, 5.858], [1.726, 0.815, 5.196], [3.977, 7.901, 9.966], [4.114, 5.325, 6.792], [0.811, 6.047, 8.485], [7.326, 1.817, 5.52], [7.886, 8.454, 11.669], [5.288, 6.734, 14.267], [4.937, 1.736, 11.227], [5.067, 7.723, 12.984], [1.43, 6.865, 7.233], [6.279, 3.026, 13.405], [1.761, 5.754, 6.082], [6.291, 4.391, 10.754], [0.283, 4.028, 9.85], [8.563, 4.352, 5.25], [9.437, 4.615, 12.126], [5.712, 1.647, 7.634], [4.399, 9.666, 7.931], [5.797, 2.002, 6.063], [5.419, 5.716, 10.416], [2.737, 7.598, 7.863], [9.898, 2.016, 5.554], [8.182, 3.067, 21.991], [9.656, 10.066, 23.375], [9.297, 1.331, 15.577], [9.657, 3.066, 23.375], [1.818, 8.316, 22.272], [6.798, 8.379, 20.217], [0.451, 4.814, 23.743], [2.931, 6.566, 21.988], [1.49, 6.63, 17.98], [5.652, 6.568, 21.794], [8.51, 1.317, 23.804], [3.259, 4.816, 23.802], [8.18, 6.569, 21.991], [6.636, 10.115, 18.0], [5.508, 2.786, 19.752], [2.974, 8.256, 18.437], [0.451, 8.317, 23.746], [4.241, 1.238, 19.971], [5.651, 10.066, 21.794], [2.784, 1.3, 18.477], [6.548, 4.731, 19.922], [0.212, 6.662, 19.657], [0.405, 3.065, 21.787], [5.699, 1.316, 23.75], [2.933, 3.066, 21.987], [8.511, 8.318, 23.804], [4.405, 3.065, 23.378], [1.708, 1.447, 13.838], [7.068, 1.318, 22.279], [3.258, 1.317, 23.801], [6.886, 6.583, 18.016], [9.623, 8.249, 19.585], [7.07, 4.817, 22.277], [9.792, 10.178, 17.614], [5.701, 6.747, 19.675], [0.062, 10.031, 19.456], [0.402, 10.065, 21.788], [9.426, 4.851, 19.157], [0.403, 6.567, 21.789], [8.512, 4.819, 23.803], [6.493, 6.764, 15.895], [7.066, 8.318, 22.281], [1.82, 4.815, 22.272], [5.975, 4.744, 16.498], [2.545, 4.82, 18.132], [4.809, 3.152, 16.353], [1.359, 5.939, 14.196], [4.402, 10.066, 23.378], [3.961, 3.199, 18.38], [4.117, 10.111, 18.138], [1.531, 4.83, 20.09], [7.575, 4.64, 17.98], [1.819, 1.317, 22.271], [9.656, 6.567, 23.375], [1.63, 8.203, 20.116], [5.7, 4.816, 23.748], [1.983, 9.332, 15.079], [4.403, 6.565, 23.378], [5.654, 3.066, 21.793], [5.552, 10.047, 19.726], [3.107, 4.373, 16.182], [2.687, 1.474, 16.412], [3.258, 8.316, 23.8], [4.356, 8.327, 19.858], [0.45, 1.317, 23.743], [6.795, 1.278, 20.172], [4.891, 3.134, 14.301], [1.483, 1.338, 20.1], [0.115, 3.122, 19.687], [2.93, 10.067, 21.988], [8.179, 10.067, 21.991], [5.698, 8.316, 23.753], [9.622, 5.97, 13.744], [5.42, 9.745, 16.659], [4.189, 8.943, 13.6], [8.216, 6.097, 15.462], [2.879, 7.445, 14.829], [6.589, 8.752, 15.743], [5.225, 0.911, 15.887], [4.13, 8.022, 16.691], [6.486, 2.797, 17.985], [1.72, 3.76, 14.328], [1.333, 3.07, 18.137], [8.833, 7.575, 12.574], [0.764, 0.291, 15.981], [3.569, 0.471, 14.273], [8.231, 10.072, 11.809], [6.314, 8.204, 12.115], [1.694, 9.98, 18.188], [9.484, 1.499, 19.432], [3.979, 6.065, 18.795], [1.629, 1.423, 11.753], [8.213, 1.118, 17.646]]}, "structure_after_r2SCAN": {"cell_angstrom": [10.5, 10.5, 29.0], "elements": "O O O Si O Si Si Si Si O O O Si O O Si O O Si O Si O O Si O Si O Si O Si O O O O O Si O O Si O Si O O O O O O Si O O O O O O O Si O Si Si Si Si O Si O O O O O Si O O O O Hf O Hf Hf O O O O O O O O O Hf Hf O O O Hf O Hf O O O O Hf O Hf O O O Hf O Hf Hf O O O O Hf Hf Hf O Hf Hf O Hf O O O Hf Hf Hf O O O Hf O Hf O O O O O O O O Hf O O O Tb Ti O O Tb O O O O Tb O O Tb Tb O O O O O Ti Tb", "tags": "101001111001011111000011000010001111110101010010000100011110101101010100221221221222211121211122222122112111212212211112111122121221112121111222111111111111111111111", "positions_angstrom": [[2.731, 5.434, 10.168], [8.64, 5.703, 7.476], [2.181, 9.756, 9.092], [5.654, 4.928, 6.666], [6.681, 10.021, 8.776], [5.357, 0.288, 8.452], [8.973, 2.648, 15.06], [3.971, 6.429, 10.576], [1.545, 4.798, 9.183], [6.353, 4.644, 8.113], [8.553, 8.902, 7.358], [1.059, 3.072, 12.034], [1.719, 0.686, 8.457], [9.335, 2.008, 11.033], [0.354, -0.002, 11.6], [9.389, 0.355, 10.959], [4.753, 0.619, 9.908], [10.169, 3.594, 14.581], [2.967, 1.622, 5.888], [2.766, 3.223, 5.577], [8.082, 9.222, 8.855], [2.188, 3.916, 7.946], [8.044, 8.058, 9.98], [10.14, 3.444, 11.22], [8.873, 7.211, 5.329], [7.969, 4.474, 8.323], [9.904, 9.843, 5.317], [2.728, 4.519, 6.531], [7.575, 2.723, 14.204], [0.227, 0.651, 5.858], [0.451, 7.987, 6.699], [4.494, 1.259, 5.395], [6.482, 4.15, 12.298], [9.173, 10.33, 9.44], [7.761, 4.329, 9.948], [3.379, 8.761, 8.694], [1.59, 1.577, 9.803], [3.912, 6.88, 12.158], [8.563, 2.838, 5.935], [3.53, 1.413, 11.934], [8.208, 5.837, 5.906], [5.224, 3.104, 10.341], [2.876, 1.287, 7.482], [6.054, 1.546, 12.237], [8.455, 3.114, 7.549], [5.592, 3.574, 5.801], [8.662, 3.051, 16.622], [9.53, 8.482, 6.145], [0.432, 0.506, 7.474], [6.58, 5.996, 5.858], [1.726, 0.815, 5.196], [4.058, 7.907, 9.894], [4.114, 5.325, 6.792], [0.811, 6.047, 8.485], [7.326, 1.817, 5.52], [8.009, 8.374, 11.618], [5.39, 6.498, 14.066], [4.895, 1.693, 11.076], [5.228, 7.633, 12.912], [1.43, 6.865, 7.233], [6.291, 2.838, 13.24], [1.761, 5.754, 6.082], [6.258, 4.337, 10.684], [0.292, 4.019, 9.836], [8.563, 4.352, 5.25], [9.4, 4.526, 12.071], [5.712, 1.647, 7.634], [4.426, 9.625, 7.806], [5.797, 2.002, 6.063], [5.406, 5.688, 10.414], [2.737, 7.598, 7.863], [9.898, 2.016, 5.554], [8.109, 2.728, 21.704], [9.583, 9.728, 23.089], [9.344, 1.09, 15.249], [9.585, 2.728, 23.089], [1.746, 7.977, 21.986], [6.744, 8.051, 19.94], [0.379, 4.476, 23.456], [2.859, 6.227, 21.701], [1.464, 6.311, 17.696], [5.58, 6.229, 21.507], [8.438, 0.979, 23.517], [3.187, 4.478, 23.515], [8.107, 6.231, 21.705], [6.623, 9.779, 17.746], [5.495, 2.456, 19.486], [2.952, 7.949, 18.143], [0.378, 7.978, 23.459], [4.209, 0.908, 19.693], [5.579, 9.728, 21.508], [2.786, 0.992, 18.218], [6.529, 4.395, 19.672], [0.176, 6.34, 19.36], [0.332, 2.727, 21.501], [5.627, 0.977, 23.464], [2.861, 2.728, 21.7], [8.438, 7.98, 23.518], [4.333, 2.726, 23.091], [1.688, 1.251, 13.697], [6.996, 0.979, 21.993], [3.186, 0.978, 23.514], [6.872, 6.266, 17.809], [9.594, 7.923, 19.245], [6.998, 4.479, 21.991], [9.802, 9.857, 17.276], [5.652, 6.418, 19.418], [0.033, 9.702, 19.118], [0.33, 9.726, 21.502], [9.419, 4.532, 18.898], [0.33, 6.228, 21.502], [8.439, 4.48, 23.516], [6.544, 6.482, 15.732], [6.994, 7.979, 21.994], [1.748, 4.476, 21.986], [6.004, 4.458, 16.249], [2.522, 4.514, 17.887], [4.849, 2.856, 16.182], [1.429, 5.731, 14.034], [4.33, 9.727, 23.092], [3.941, 2.901, 18.165], [4.109, 9.794, 17.832], [1.491, 4.486, 19.81], [7.58, 4.333, 17.736], [1.747, 0.978, 21.985], [9.583, 6.228, 23.088], [1.589, 7.891, 19.817], [5.628, 4.477, 23.461], [2.105, 9.131, 14.773], [4.331, 6.226, 23.091], [5.582, 2.727, 21.507], [5.52, 9.718, 19.438], [3.154, 4.124, 15.983], [2.816, 1.245, 16.143], [3.185, 7.978, 23.513], [4.308, 8.01, 19.568], [0.378, 0.979, 23.456], [6.754, 0.942, 19.896], [4.896, 2.831, 14.127], [1.442, 1.012, 19.813], [0.087, 2.77, 19.386], [2.858, 9.728, 21.701], [8.107, 9.729, 21.704], [5.626, 7.978, 23.466], [9.705, 5.852, 13.682], [5.443, 9.431, 16.362], [4.502, 8.886, 13.627], [8.287, 5.8, 15.406], [2.977, 7.212, 14.536], [6.7, 8.462, 15.542], [5.362, 0.657, 15.697], [4.189, 7.669, 16.453], [6.465, 2.487, 17.713], [1.776, 3.559, 14.22], [1.32, 2.717, 17.839], [8.99, 7.524, 12.513], [0.826, 0.055, 15.666], [3.688, 0.38, 14.078], [8.271, 10.0, 11.793], [6.45, 8.049, 12.008], [1.695, 9.686, 17.876], [9.447, 1.161, 19.099], [3.952, 5.728, 18.55], [1.595, 1.334, 11.7], [8.189, 0.775, 17.273]]}, "notes_on_the_results": {"known_limit": "Where our DFT code holds a lanthanide's 4f shell in the core, it uses pslibrary's PAW files with an added f projector. That projector was set by agreement with VASP, so a repeat in VASP isn't wholly independent. "}, "run_times": ["melt and quench of 2 cells with the learned potential PET-MAD, 64 runs (165 atoms): 2,053 to 5,616 s each on 4 vCPUs (AMD EPYC, Intel Xeon).", "r²SCAN relaxation in our DFT code, 128 runs (165 atoms): 130 to 933 s each on 16 vCPUs (AMD EPYC, Intel Xeon).", "HSE06 single point in our DFT code, 4 runs (165 atoms): 661 to 766 s each on 16 vCPUs (AMD EPYC)."]}